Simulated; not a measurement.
{"formula": "Sc2Si2O7", "space_group": "Fd-3m", "property": "point defect", "of": {"defect": "N on O's site", "site": ["O", "8a", 0.125, 0.125, 0.125]}, "method": {"name": "r²SCAN supercell at one k-point, searched from several starting structures in PBEsol, relaxed in VASP, given its energies by single points in our DFT code, corrected for its size, and set against HSE06's band edges", "program": "VASP 6.6.1 for the supercells' structures, with our DFT code for their energies, our DFT code for the band edges and the permittivity, and pydefect 0.10.1 for the correction", "known_error": "Twenty-four acceptors' levels were 0.26 eV from measured ones on average, and mostly too deep; formation energies were 0.5 eV off for Schottky and Frenkel pairs, nearly all in halides, and a like calculation of neutral oxygen vacancies was 0.8 eV off. All those tests but the oxygen vacancies' had VASP's energies for the supercells, and not our DFT code's. The cells weren't relaxed again in our DFT code, which would usually change the energies only slightly."}, "notes": ["The remaining notes are on the crystal's structure and ground state.", "The measured crystal that matches it was made under high pressure, and may be only metastable at normal pressure.", "A real form can lie above another if it is made at high pressure or temperature. DFT can also misrank two forms, as r²SCAN puts rutile above anatase, and hcp Co above bcc.", "The gap in r²SCAN is typically 20 to 30% too narrow, by our tests."], "caution": "Some of these results are doubtful; see the notes after them.", "structure": {"origin_choice": 2, "cell": {"a": 9.286}, "sites": [["Sc", "16c", 0, 0, 0], ["Si", "16d", 0.5, 0.5, 0.5], ["O", "8a", 0.125, 0.125, 0.125], ["O", "48f", 0.4261, 0.125, 0.125]], "relaxed_in": "r²SCAN", "starting_structure": "a measured one from the Crystallography Open Database"}, "values": {"host_band_gap_eV": 5.67, "stable_charges": null, "transition_levels": [{"charges": "+2/+1", "above_valence_band_eV": null, "below_conduction_band_eV": null}, {"charges": "+1/-1", "above_valence_band_eV": null, "below_conduction_band_eV": null}], "formation_energy_with_fermi_level_at_valence_band_top_eV": {"+2": null, "+1": null, "-1": 4.36}, "formation_energy_with_fermi_level_in_mid_gap_eV": 1.52, "growth_for_these_energies": {"favours_the_defect": "most", "chemical_potentials_from_elements_at_0_K_eV": {"N": -1.03, "O": -3.68}, "in_equilibrium_with": ["the phases into which the crystal would decompose, in its place", "N₂ gas at 1000 K and 1 bar", "solid SiO₂ from the Materials Project", "solid Si₂ON₂ from the Materials Project"]}, "unpaired_electrons": {"+2": null, "+1": 0, "-1": 0}}, "ground_state": {"method": "r²SCAN", "program": "our DFT code", "energy_above_hull_meV_per_atom": 68, "magnetic_order": "none"}, "notes_on_the_results": {"notes": ["Charges from +3 to −1 were calculated, in a supercell of 88 atoms whose images lie 9.3 Å apart. There, at one mean-value k-point, away from Γ, VASP relaxed 16 defect structures with PBEsol, and then, with r²SCAN, the best at each charge that the defect held. A relaxation stops, often at its first step in the second functional, once it is predicted to gain under 4 meV more in the first or 8 meV in the second, and that gain is counted. One that runs out of steps may have up to 50 meV left. The size correction (after Kumagai and Oba) uses a static permittivity of 23. Of two sites it is on the one that is lowest at a charge of −1, by 0.27 eV in PBEsol. Its other charges were started only there, and on another site its levels may differ.", "Aligned by the mean electrostatic potential, HSE06's valence-band top lies 0.78 eV below r²SCAN's, and its conduction-band bottom 0.55 eV above r²SCAN's, whose gap is 4.35 eV with the supercell's settings. Unless it is said below, a deep level stays put while those edges move, so its depth changes by that edge's shift.", "The formation energies and levels are from single points in our DFT code with r²SCAN, at the same k-point, on the structures that VASP relaxed: the perfect cell's and the defect's at charges of +3, +2, +1, 0 and −1, and also as the trapped hole distorts it. The elements' energies are our DFT code's too, as the chemical potentials are. The structures, the spins, the orbitals that decide which states count and the relaxation that follows a capture are VASP's. So are r²SCAN's own gap and band edges above.", "At a charge of −1, it has 4 Sc at 1.97 Å, where O had 4 Sc at 2.01 Å. At a charge of +2, with one unpaired electron and 73% of the atoms' spin on one O and one N, it has 1 O at 1.36 Å and 4 Sc at 2.12 Å, where O had 4 Sc at 2.01 Å, and one O atom has moved 1.4 Å towards the defect's site.", "These energies put the crystal 37 meV per atom above its competing phases of other formulas, so it is taken as level with them, which narrows the chemical potentials' range or fixes them.", "The following capture's numbers are only for information, and aren't settled, since one of its two states is never stable. At a charge of 0 the defect can capture an electron from the conduction-band bottom, which frees 4.91 eV. The atoms then move, by 2.2 amu^½ Å in mass-weighted distance, and give 1.15 eV to phonons, so the emission peaks at 3.76 eV. Of that relaxation, 0.39 eV is the correction for the cell's size, mostly for the ions' polarisation beyond it. The motion and its forces are only those within the cell. By the forces that set off that motion, the phonons' mean energy is 73 meV, and so the Huang–Rhys factor is 16. That makes the band 0.68 eV wide at half its height in the cold, and 0.73 eV at 300 K. The two states' parabolas cross 3.1 eV up, which is the classical barrier to capture without light. Any error in HSE06's gap passes into these energies. This capture is at the level (0/−1), 0.77 eV above the valence-band top and 4.91 eV below the conduction-band bottom. That isn't among the levels above, since the state at a charge of 0 misses being stable by 0.19 eV where it comes nearest. In that state the hole traps itself. 59% of its orbital is on one O, with 13% in all on two more O nearby. The first O's 2 bonds to Si, of 1.77 Å, lengthen by 0.04 Å, and its 2 bonds to Sc, of 2.33 Å, lengthen by between 0.10 and 0.39 Å. The O moves 0.20 Å relative to those neighbours.", "A state at a charge of +3 isn't counted, since this method can't put a further, loosely held hole on the same footing as the trapped first one.", "The closed shell at a charge of +1 came out unstable beside a stable open one, from whose structure it wasn't started. So a lower form or spin of it may have been missed, and its energy and levels aren't settled.", "These numbers aren't settled, and are only for information. With the Fermi level at the valence-band top, the formation energy came out at 3.23 eV at a charge of +1.", "With the Fermi level at the valence-band top, the formation energy is 3.59 eV at a charge of 0. By these runs that charge is never stable.", "N₂ and O₂ are taken as no richer than at 1000 K and 1 bar, and all else is at 0 K. With the Fermi level less than 1.32 eV below the conduction-band bottom its energy is below zero, so it would form until it had pushed the Fermi level back.", "Its structure at a charge of +1 isn't described here, and may differ by bonds that are broken or made. Only the nearest neighbours are listed, so longer bonds may be left out. HSE06 often makes so wide a gap too narrow, by a few tenths of an eV or, in the widest, by over 2 eV, so levels may lie further from one edge or both than is given, and one just inside the true gap may be missed. The edges' error also passes into the formation energies of charged states, and of those with a shallow or localised carrier.", "With two or more holes, this defect may have a lower structure than the search found, since the atoms around it can then bond or move in more ways than were tried. So the values that this is likeliest to change aren't given, and the others are for the structures that were found.", "The remaining notes are on the crystal's structure and ground state.", "The crystal lies 68 meV per atom above another structure of this formula, a measured one (COD 1528085) in space group C2/m."]}, "run_times": {"this_property": ["Our DFT code, r²SCAN single point, 8 runs: from 7 s (22 atoms, 4×4×4 k-mesh) to 2.2 min (88 atoms, 1 k-point, spin-polarised) on 4 vCPUs, summing to 8.3 min.", "Our DFT code, HSE06 single point with band energies (22 atoms, 3×3×3 k-mesh, bands at 3 k-points): 28 s on 16 vCPUs (AMD EPYC).", "Our DFT code, r²SCAN single point with band energies, 2 runs (22 atoms, 5×5×5 k-mesh): 4 s (bands at 4 k-points) and 27 s (bands at 14 k-points) on 4 vCPUs (Intel Xeon).", "Our DFT code, r²SCAN DFPT Γ-point phonons, permittivity and Born charges with their ground state (22 atoms, 4×4×4 k-mesh, further k-points of its own for the field's response): 33 s on 16 vCPUs (AMD EPYC).", "pydefect, finite-size charge corrections, 26 runs: 3 to 7 s each on 4 vCPUs (AMD EPYC), summing to 1.7 min.", "Its runs, timed or not, include those on the perfect crystal, and any on an element, but not those behind its hull of competing phases."]}}